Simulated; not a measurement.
{"formula": "Ti4CuGaC2", "space_group": "P-6m2", "property": "magnetic ground state among collinear orders", "method": {"name": "r²SCAN", "program": "dft", "known_error": "On metals with no moment on V to Ni or in an f shell in our tests, it told rightly whether a magnet has a net moment or is an antiferromagnet in 4 of 7, gave moments to 7 of 18 that have no magnetic order, and made weak magnets' moments several times too large. Its competing phases and elements may have used any of our builds. Put on one zero, their energies agreed within 0.13 meV per atom in nine of ten, but about one magnetic run in fifty ended in another state."}, "notes": ["The moments are spins alone, and a site's is that within a sphere whose radius is about 0.4 of its atom's shortest bond.", "A label such as Ti2 counts that element's sites, in the structure's order."], "caution": "Some of these results are doubtful; see the notes after them.", "structure": {"cell": {"a": 3.041, "c": 13.25}, "sites": [["Ti", "2g", 0, 0, 0.3339], ["Ti", "2h", "1/3", "2/3", 0.1579], ["Cu", "1a", 0, 0, 0], ["Ga", "1d", "1/3", "2/3", 0.5], ["C", "2i", "2/3", "1/3", 0.2473]], "relaxed_in": "r²SCAN", "starting_structure": "a calculated one from the Open Quantum Materials Database"}, "values": {"magnetic_order": "ferromagnetic", "kind_of_order_is_decided_in_this_method": false, "net_moment_μB_per_formula_unit": 0.6, "magnetisation_T": 0.065, "site_moments_μB": {"Ti2": 0.11, "Cu": 0.06}, "spin_polarisation_at_fermi_level_percent": -9, "list_of_orders": [{"order": "parallel spins", "energy_meV_per_magnetic_atom": 0}, {"order": "no moments", "energy_meV_per_magnetic_atom": 4.7}]}, "ground_state": {"method": "r²SCAN", "program": "dft", "energy_above_hull_meV_per_atom": 87}, "notes_on_the_results": {"notes": ["By their coarse meshes of k-points, the list's energies can be several meV off.", "The polarisation is averaged over about 0.1 eV, and is negative since it favours the minority spin.", "The magnetic order is undecided, since a rougher run with opposed spins, which are slight within the atomic spheres, ended near or below parallel spins and wasn't followed up. The values are for the lowest of the other states. DFT often gives a metal weak moments that the real one lacks, so this one's may not be real.", "No state is clearly lower than this one, of those found from six collinear starts. The list's distances and energies, per magnetic atom, are from rougher runs with fewer k-points, on the structure relaxed from parallel spins. With the two compared states relaxed and with the full k-points, the best other state lies 4.6 meV per magnetic atom higher. One rougher run, whose opposed spins are slight within the atomic spheres, ended level with parallel spins, and isn't counted among the other states. So parallel spins may lead by less or not at all. The atoms that count as magnetic here are half of the Ti and all of the Cu."]}}